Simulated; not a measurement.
{"formula": "CaLaNS", "space_group": "R3m", "property": "Seebeck coefficient against doping and temperature", "of": {"carriers": "electrons"}, "method": {"name": "Boltzmann equation at a constant relaxation time, on r²SCAN's bands with spin–orbit coupling", "program": "The DFT code and BoltzTraP2 26.3.1", "known_error": "In our only tests with gaps over 1 eV in r²SCAN, on three oxides and TiCoSb, whose gaps reach 2.2 eV, it fell short of all 14 measured coefficients, typically by a third."}, "notes": ["BoltzTraP2 interpolated the bands from 316 k-points that symmetry leaves distinct, and misses further points near the edges by about 1 meV.", "Each mass is that of one parabolic band with as many electrons and the same conductivity or Seebeck coefficient.", "The values without an axis are for grains of all orientations side by side.", "While one sign of carrier conducts, the coefficient depends on how the relaxation time changes with energy, and not on its length. The second set of values has scattering in proportion to the density of states, which in doped crystals missed measurements by more, nearly always falling short, and sometimes had the wrong sign.", "The highest power factor is sought among the dopings of 10¹⁷ to 10²¹ per cm³ that give the coefficient the carriers' own sign, and leave the Fermi level within 0.5 eV of the gap.", "Doping only moves the Fermi level in the static crystal's bands, which is crude at 10²¹ per cm³. Phonon drag and polarons are left out, and whether the crystal can be so doped or so heated isn't calculated.", "The remaining notes are on the crystal's structure and ground state.", "The gap in r²SCAN is typically 20 to 30% too narrow, by our tests."], "values": {"net_doping_per_cm3": [1e+18, 1e+19, 1e+20, 1e+21], "seebeck_coefficient_microvolt_per_K": {"300 K": [-563, -366, -179, -51], "600 K": [-652, -454, -260, -96], "900 K": [-704, -506, -310, -131]}, "seebeck_coefficient_with_scattering_by_density_of_states_microvolt_per_K": {"300 K": [-514, -318, -140, -32], "600 K": [-605, -407, -216, -64], "900 K": [-656, -458, -263, -92]}, "seebeck_coefficient_by_axis_microvolt_per_K": {"a": {"300 K": [-562, -365, -178, -50], "600 K": [-651, -453, -259, -94], "900 K": [-702, -504, -307, -128]}, "c": {"300 K": [-564, -367, -180, -53], "600 K": [-655, -457, -263, -99], "900 K": [-708, -510, -314, -136]}}, "conductivity_over_relaxation_time_1e18_per_ohm_m_s": {"300 K": [0.044, 0.44, 4.4, 42], "600 K": [0.043, 0.43, 4.3, 41], "900 K": [0.042, 0.42, 4.2, 40]}, "conductivity_over_relaxation_time_by_axis_1e18_per_ohm_m_s": {"a": {"300 K": [0.043, 0.43, 4.2, 39], "600 K": [0.041, 0.41, 4.1, 38], "900 K": [0.04, 0.4, 3.9, 37]}, "c": {"300 K": [0.048, 0.48, 4.8, 46], "600 K": [0.047, 0.47, 4.7, 46], "900 K": [0.046, 0.46, 4.6, 45]}}, "fermi_level_above_the_conduction_band_bottom_eV": {"300 K": [-0.1, -0.04, 0.03, 0.2], "600 K": [-0.26, -0.14, -0.01, 0.19], "900 K": [-0.44, -0.26, -0.08, 0.18]}, "conductivity_mass_in_electron_masses": {"300 K": [0.64, 0.64, 0.64, 0.68], "600 K": [0.65, 0.65, 0.66, 0.69], "900 K": [0.67, 0.67, 0.68, 0.71]}, "seebeck_mass_in_electron_masses": {"300 K": [1.7, 1.7, 1.7, 1.7], "600 K": [1.7, 1.7, 1.7, 1.7], "900 K": [1.7, 1.7, 1.7, 1.7]}, "highest_power_factor_over_relaxation_time_1e10_W_per_m_K2_s": {"300 K": 15, "600 K": 40, "900 K": 69}, "doping_at_that_power_factor_per_cm3": {"300 K": 2e+20, "600 K": 5e+20, "900 K": 8e+20}, "seebeck_coefficient_at_that_power_factor_microvolt_per_K": {"300 K": -133, "600 K": -138, "900 K": -144}, "gap_of_these_bands_eV": 2.2}, "structure": {"cell": {"a": 3.855, "c": 19.351}, "sites": [["Ca", "3a", 0, 0, 0], ["La", "3a", 0, 0, 0.4754], ["N", "3a", 0, 0, 0.7494], ["S", "3a", 0, 0, 0.2471]], "relaxed_in": "r²SCAN", "starting_structure": "a calculated one from the Alexandria database"}, "ground_state": {"method": "r²SCAN", "program": "dft", "energy_above_hull_meV_per_atom": 65, "magnetic_order": "none"}, "notes_on_the_results": {"notes": ["The bands have a gap of 2.20 eV, against a gap of 2.25 eV without spin–orbit coupling. r²SCAN puts empty f bands too low and filled ones too high, so these results would be unreliable if the narrow f bands of La lay near a band edge, which this calculation doesn't tell.", "Within 0.3 eV of their bottom, the conduction bands have minima at the zone-boundary point k = (0, 0.5, 1) (3 valleys). Here k is in the reciprocal axes of the conventional cell. Valleys with a barrier of under 15 meV between them count as one."]}, "run_times": {"this_property": ["r²SCAN+SOC single point with band energies, 2 runs (4 atoms, 108 k-points): 21 s (bands at 58 k-points) and 23 s (bands at 80 k-points) on 4 vCPUs (Intel Xeon).", "r²SCAN+SOC single point with band energies (4 atoms, 108 k-points, bands at 218 k-points): 19 s on 16 vCPUs (Intel Xeon).", "BoltzTraP2, band interpolation and Boltzmann transport (4 atoms, 10 bands, 316 irreducible k-points): 8 s on 4 vCPUs (Intel Xeon).", "BoltzTraP2, band interpolation and search for valleys (4 atoms, 10 bands, 316 irreducible k-points): 5 s on 4 vCPUs (Intel Xeon).", "Together these used 8.9 vCPU-minutes."]}}